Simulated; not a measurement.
{"formula": "Ta3Mo2Ir", "space_group": "Cmmm", "property": "electric field gradients and quadrupole couplings", "method": {"name": "r²SCAN", "program": "dft", "known_error": "These runs use's own PAW data, which differ from the ground state's."}, "notes": ["The gradients are for atoms at rest. Vzz is the tensor's principal value of largest size. A coupling is the size of eQVzz/h, for the isotope's tabulated quadrupole moment Q (Stone, IAEA, INDC(NDS)-0833, 2021). A site's number counts its element's sites in the structure's order.", "Spin–orbit coupling is left out, which can move the gradients at and beside Ta and Ir. In our tests it moved some heavy elements' by next to nothing, and Bi's in Bi₂Se₃ by over half."], "caution": "Some of these results are doubtful; see the notes after them.", "values": {"sites": {"Ta1": {"Vzz_1e21_V_per_m2": 5.34, "asymmetry": 0.03, "isotope": "181Ta", "quadrupole_coupling_size_MHz": 410, "highest_NQR_line_MHz": 87.8}, "Ta2": {"Vzz_1e21_V_per_m2": -2.57, "asymmetry": 0.17, "isotope": "181Ta", "quadrupole_coupling_size_MHz": 197, "highest_NQR_line_MHz": 42.1}, "Mo": {"Vzz_1e21_V_per_m2": -4.59, "asymmetry": 0.02, "isotope": "95Mo", "quadrupole_coupling_size_MHz": 2.44, "highest_NQR_line_MHz": 0.732}, "Ir": {"Vzz_1e21_V_per_m2": 26.7, "asymmetry": 0.09, "Vzz_axis": "along c", "isotope": "191Ir", "quadrupole_coupling_size_MHz": 526, "highest_NQR_line_MHz": 263}}}, "structure": {"cell": {"a": 4.512, "b": 13.505, "c": 3.232}, "sites": [["Ta", "2a", 0, 0, 0], ["Ta", "4i", 0, 0.3311, 0], ["Mo", "4j", 0, 0.1639, 0.5], ["Ir", "2c", 0.5, 0, 0.5]], "relaxed_in": "r²SCAN", "starting_structure": "a guess, made by putting other elements into another crystal's structure, and relaxing or resizing it with learned potentials"}, "ground_state": {"method": "r²SCAN", "program": "dft", "energy_above_hull_meV_per_atom": 0, "magnetic_order": "none"}, "notes_on_the_results": {"notes": ["By Löwdin's projections in the DFT code, Ir's d orbitals hold 7.87 electrons, and dxy + dx²−y² − (dxz + dyz)/2 − dz² is −0.04, with z along the axis of Vzz. These counts move charge from anions to cations, so they compare only between sites with like neighbours, and to about 0.03 electron. A positive imbalance makes Vzz more positive, but uneven p orbitals, which aren't counted, often outweigh it.", "The gradient at Ir is less sure than the known error says.", "At Ta1, Ta2 and Mo, a coarser mesh of k-points may change the gradient by up to a quarter, or by 0.04 × 10²¹ V/m² where it is small."]}, "run_times": {"this_property": ["r²SCAN single point with electric field gradients (6 atoms, 3,888 k-points): 3.3 min on 4 vCPUs (Intel Xeon).", "r²SCAN single point with electric field gradients on a coarser k-mesh as a check (6 atoms, 1,920 k-points): 60 s on 4 vCPUs (Intel Xeon).", "r²SCAN single point (6 atoms, 864 k-points): 23 s on 4 vCPUs (AMD EPYC).", "Together these used 19 vCPU-minutes."]}}